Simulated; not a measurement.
{"formula": "Cu2ZnSnS4", "space_group": "I-42m", "property": "point defect", "of": {"defect": "Ni on Sn's site"}, "method": {"name": "HSE06 supercell at one k-point, with the atoms held where r²SCAN left them after a search in PBEsol, and corrected for its size", "program": "VASP 6.6.1, with our DFT code for the band gap and the permittivities, our DFT code for the step to the valence-band top, and pydefect 0.10.1 for the correction", "known_error": "Twelve levels of V to Ni in five semiconductors, none an oxide or halide, lay 0.2 eV too near the valence band on average and up to 0.75. Any check of this hybrid's levels against measurement, here or in the notes, used r²SCAN's step from the supercell's highest filled level to the valence-band top. None was repeated with the hybrid's own step, which is used here. That step is calculated in our DFT code, and is taken to be the same in VASP."}, "notes": ["Charges from +2 to −4 were calculated, in a supercell of 48 atoms whose images lie 10.1 Å apart. There, at one mean-value k-point, away from Γ, VASP relaxed 31 defect structures with PBEsol, and then, with r²SCAN, the best at each charge that the defect held. A relaxation stops, often at its first step in the second functional, once it is predicted to gain under 4 meV more in the first or 8 meV in the second, and that gain is counted. One that runs out of steps may have up to 50 meV left. The size correction (after Kumagai and Oba) uses a static permittivity of 10.5 to 11.2 by axis, from our DFT code's perturbation theory with r²SCAN. That functional gives this crystal a direct gap of only 0.33 eV, so the permittivity is a rough one, from a coarse k-mesh that avoids the points of high symmetry.", "Where Ni has a partly filled d or f shell, its levels are less sure, since its structures and spins are r²SCAN's, and a hybrid too can misplace such a shell.", "Only the nearest neighbours are listed, so longer bonds may be left out.", "The remaining notes are on the crystal's structure and ground state.", "r²SCAN puts Cu's and Ag's filled d levels too high, so such a compound's gap is typically 0.6 to 1.1 eV too narrow, and can close."], "caution": "Some of these results are doubtful; see the notes after them.", "values": {"host_band_gap_eV": 1.16, "stable_charges": [0, -1, -2], "transition_levels": [{"charges": "0/-1", "above_valence_band_eV": null, "below_conduction_band_eV": null}, {"charges": "-1/-2", "above_valence_band_eV": 0.65, "below_conduction_band_eV": 0.51}]}, "structure": {"cell": {"a": 5.404, "c": 10.855}, "sites": [["Cu", "4d", 0, 0.5, 0.25], ["Zn", "2a", 0, 0, 0], ["Sn", "2b", 0, 0, 0.5], ["S", "8i", 0.2424, 0.2424, 0.1328]], "relaxed_in": "r²SCAN", "starting_structure": "a calculated one from the Materials Project"}, "ground_state": {"method": "r²SCAN", "program": "our DFT code", "energy_above_hull_meV_per_atom": 5, "magnetic_order": "none"}, "notes_on_the_results": {"notes": ["VASP then ran HSE06 on five of the defect's structures and on the perfect cell, with the atoms held. Those are the states that were stable in r²SCAN or might become so, and the hybrid hasn't tested any other charge. The valence-band top is the perfect cell's highest level, moved by HSE06's own step from its k-point to the true top, and the gap of 1.2 eV is HSE06's by our DFT code. These values leave out spin–orbit coupling, which hardly changes the ground state's gap. The step from the perfect cell's highest filled level to the valence-band top is 0.37 eV, by two HSE06 runs in our DFT code on r²SCAN's structures: the perfect supercell at its one k-point, and the crystal's own cell on a k-mesh. Having only one k-point shifts that level, usually downwards through the exact exchange, and counting the step from it cancels that error.", "A carrier that is widely spread in r²SCAN isn't shown to be localised in the hybrid. In so small a cell its exchange with itself and the size correction then make its level too deep, so that isn't settled. In our tests such acceptors came out 0.15 to 0.35 eV deeper than measured.", "As the Fermi level rises through the gap, the defect's charge goes from 0 to −1, then −2. (0/−1) isn't settled, and came out 0.09 eV above the valence-band top and 1.07 eV below the conduction-band bottom. (−1/−2) lies 0.65 eV above the valence-band top and 0.51 eV below the conduction-band bottom. No positive state was found to be stable in the gap (though the crossing (+1/0) lies only 0.21 eV inside the valence band).", "Counting from the valence-band top, the study from r²SCAN's energies, in the same gap, has (+2/−1) unsettled at 0.26 eV. Not all of that study's levels are settled.", "At a charge of −2, with two unpaired electrons and 85% of the atoms' spin on one Ni, it has 4 S at 2.30 Å, where Sn had 4 S at 2.44 Å. At a charge of −1, with three unpaired electrons and 59% of the atoms' spin on one Ni, it has 4 S at 2.27 Å, where Sn had 4 S at 2.44 Å. At a charge of 0, with two unpaired electrons and 57% of the atoms' spin on one Ni, it has 4 S at 2.25 Å, where Sn had 4 S at 2.44 Å.", "At a charge of +1, HSE06 leaves a force of 1.0 eV/Å, net of any in the perfect cell, on an atom of a localised state that misses being stable by 0.21 eV, so that state might gain up to some tenths of an eV by relaxing.", "Another form of this crystal is 3 meV per atom lower, so this one may be unstable to a distortion that this supercell can't hold."]}, "run_times": {"this_property": ["Our DFT code, HSE06 single point with band energies (8 atoms, 5×5×5 k-mesh, bands at 1 k-point): 46 s on 16 vCPUs (AMD EPYC).", "Our DFT code, r²SCAN single point with band energies (8 atoms, 147 k-points, bands at 4 k-points): 7 s on 4 vCPUs (AMD EPYC).", "Our DFT code, r²SCAN DFPT permittivity and Born charges with their ground state (8 atoms, 75 k-points): 5.6 min on 4 vCPUs (AMD EPYC).", "Our DFT code, r²SCAN DFPT Γ-point phonons with their ground state (8 atoms, 75 k-points): 5.6 min on 16 vCPUs (AMD EPYC).", "pydefect, finite-size charge corrections, 36 runs: 1 to 4 s each on 4 vCPUs, summing to 81 s.", "Our DFT code, HSE06 single point of the perfect supercell for the step to the valence-band top (48 atoms, 1 k-point): 19 s on 16 vCPUs (Intel Xeon).", "Our DFT code, HSE06 single point with band edges for the step to the valence-band top (8 atoms, 125 k-points): 22 s on 16 vCPUs (Intel Xeon).", "Its runs, timed or not, include those on the perfect crystal, and the semilocal search for the defect's structures."]}}